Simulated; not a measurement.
{"material": "amorphous Ga₀.₈Nb₀.₂O₁.₇ on monolayer MoS₂", "family": "amorphous insulators on monolayer channels", "design": {"channel": "MoS2", "host": "Ga", "guest": "Nb", "share": 0.2, "nitrogen": 0}, "what": "one cell of amorphous Ga₀.₈Nb₀.₂O₁.₇", "formula": "Ga35Nb9O75", "method": "Quenched from the melt with the learned potential PET-MAD, which also gave the vibrations, and relaxed with its cell in r²SCAN (our DFT code). The gap with vibrations is from one snapshot, so its difference from the gap at rest is noisy. A gap is at Γ. It passes over one filled level for every 20 anions, and up to as many empty ones that are spread over fewer than ten atoms. The optical permittivity is from r²SCAN in VASP.", "check_against_measurements": {"summary": "This method failed its check, against 20 barriers for holes by photoemission on MoS₂ and WS₂ of one or more layers. A change of insulator was 1.31 eV off (root mean square), where 0.5 was allowed and predicting no change gives 1.28. The values were 1.0 eV off, and the worst, one each of TiO₂ and ZnO, 2.5 eV. Three changes of channel on silica were 0.95 eV off, against 0.57. Six conduction edges by internal photoemission were from 0.4 eV too low to 1.4 eV too high. These figures are from before hydrogen was tethered to the anions in the melt. The channel's gap, which the barrier for electrons subtracts, is unchecked, as are the density, the permittivity and the bonds.", "properties": {}}, "caveats": ["By our own rule, a cell is partly crystallised if its cations' strongest Bragg peak is over half a perfect crystal's. Glassy ones have 0.15 to 0.4 of it, and some lie between.", "The hybrid's gaps of these glasses can miss those of real films by about 2 eV either way. Silica's is 9.9 eV against a measured 8.9 (Afanas'ev and Stesmans, 2000)."], "quench_ps": 15.0, "partly_crystallised": false, "density_g_cm3": 4.584, "optical_permittivity_zz": 3.502, "gap_ev": {"r2scan": 3.362, "hse06": 4.525, "dielectric_dependent_pbe0": 5.63, "dielectric_dependent_pbe0_with_vibrations": 5.2}, "cations": {"Ga": {"anions_around": 4.429, "median_bond_angstrom": 1.878}, "Nb": {"anions_around": 5.333, "median_bond_angstrom": 1.924}}, "largest_force_left_ev_angstrom": 0.051, "structure_from_learned_potential": {"lattice_angstrom": [[11.785, 0.0, 0.0], [0.0, 11.785, 0.0], [0.0, 0.0, 11.785]], "sites_fractional": [["O", 0.3122, 0.5547, 0.7995], ["O", 0.0005, 0.4027, 0.2493], ["O", 0.076, 0.8364, 0.4757], ["O", 0.7751, 0.2083, 0.4358], ["Ga", 0.7875, 0.0843, 0.1223], ["Ga", 0.6203, 0.7818, 0.2423], ["Ga", 0.7891, 0.5414, 0.567], ["Ga", 0.8544, 0.8814, 0.6554], ["O", 0.7393, 0.3943, 0.5528], ["O", 0.2425, 0.2616, 0.9126], ["O", 0.6803, 0.8676, 0.6449], ["Ga", 0.2487, 0.0819, 0.5307], ["Nb", 0.8392, 0.4513, 0.9493], ["O", 0.437, 0.5409, 0.5576], ["Ga", 0.862, 0.2906, 0.5411], ["Ga", 0.2458, 0.3036, 0.6314], ["Ga", 0.5333, 0.7748, 0.968], ["O", 0.8769, 0.0016, 0.43], ["O", 0.4397, 0.2058, 0.084], ["Ga", 0.3317, 0.4539, 0.2125], ["O", 0.7997, 0.4137, 0.3323], ["Ga", 0.2366, 0.1218, 0.8322], ["O", 0.8342, 0.9512, 0.0731], ["Ga", 0.7584, 0.8319, 0.0188], ["O", 0.2165, 0.7674, 0.2942], ["O", 0.296, 0.2314, 0.4905], ["Ga", 0.222, 0.6779, 0.7706], ["O", 0.9398, 0.5592, 0.893], ["O", 0.4162, 0.4297, 0.9623], ["O", 0.1128, 0.0844, 0.4627], ["O", 0.5691, 0.3011, 0.9052], ["O", 0.4701, 0.1363, 0.3241], ["O", 0.9524, 0.7592, 0.2737], ["Ga", 0.9713, 0.4771, 0.3825], ["O", 0.2056, 0.4601, 0.5637], ["O", 0.4785, 0.7197, 0.2836], ["O", 0.4253, 0.875, 0.9155], ["O", 0.8556, 0.7949, 0.5211], ["O", 0.8023, 0.0321, 0.6685], ["Ga", 0.5598, 0.4711, 0.8995], ["Ga", 0.3493, 0.5751, 0.966], ["Ga", 0.0154, 0.9794, 0.5029], ["O", 0.0663, 0.1526, 0.8408], ["Nb", 0.6828, 0.1915, 0.8859], ["O", 0.5399, 0.3109, 0.4932], ["O", 0.7948, 0.3154, 0.8762], ["O", 0.4261, 0.3464, 0.2709], ["O", 0.0135, 0.3722, 0.989], ["Ga", 0.2233, 0.5772, 0.4613], ["O", 0.3894, 0.3369, 0.6868], ["Ga", 0.398, 0.2712, 0.9484], ["Ga", 0.4722, 0.0024, 0.8433], ["Nb", 0.4172, 0.8263, 0.6305], ["O", 0.2226, 0.9822, 0.9021], ["O", 0.8211, 0.441, 0.1045], ["O", 0.3053, 0.7082, 0.5049], ["O", 0.6815, 0.864, 0.3653], ["O", 0.9114, 0.5289, 0.6617], ["Ga", 0.9445, 0.6443, 0.7666], ["Ga", 0.0989, 0.3079, 0.8785], ["O", 0.6762, 0.0725, 0.2476], ["Nb", 0.9353, 0.103, 0.7556], ["O", 0.3372, 0.591, 0.1256], ["Ga", 0.9673, 0.7296, 0.4262], ["O", 0.8826, 0.1874, 0.1781], ["O", 0.5194, 0.7621, 0.5001], ["O", 0.3337, 0.5478, 0.3498], ["O", 0.6124, 0.834, 0.0945], ["O", 0.7038, 0.5251, 0.9176], ["Ga", 0.551, 0.3182, 0.6541], ["O", 0.0907, 0.6317, 0.7082], ["O", 0.8495, 0.7642, 0.7611], ["O", 0.4952, 0.6279, 0.9448], ["Ga", 0.0594, 0.4699, 0.6326], ["Ga", 0.4165, 0.2652, 0.403], ["O", 0.2838, 0.8056, 0.7107], ["O", 0.0648, 0.5957, 0.1177], ["Ga", 0.2276, 0.8313, 0.4325], ["O", 0.6343, 0.2003, 0.709], ["O", 0.6912, 0.6521, 0.6067], ["O", 0.5064, 0.7381, 0.7229], ["O", 0.8544, 0.5931, 0.4237], ["O", 0.6255, 0.0439, 0.5108], ["Ga", 0.6888, 0.7878, 0.506], ["Ga", 0.8595, 0.331, 0.2084], ["O", 0.836, 0.1057, 0.8749], ["Nb", 0.5432, 0.1945, 0.1992], ["Ga", 0.6729, 0.3358, 0.4089], ["Ga", 0.4096, 0.4928, 0.7007], ["Ga", 0.337, 0.7234, 0.2128], ["O", 0.2421, 0.7054, 0.9282], ["O", 0.9968, 0.9667, 0.6665], ["O", 0.6393, 0.3064, 0.2529], ["Nb", 0.7307, 0.0438, 0.3987], ["Ga", 0.7432, 0.5587, 0.3053], ["O", 0.9189, 0.2296, 0.6684], ["O", 0.1203, 0.3608, 0.7302], ["Ga", 0.6425, 0.0349, 0.6709], ["O", 0.0702, 0.5969, 0.427], ["O", 0.6704, 0.7901, 0.8913], ["O", 0.8773, 0.7312, 0.0348], ["O", 0.3144, 0.9395, 0.508], ["O", 0.4729, 0.9694, 0.6838], ["Ga", 0.0815, 0.4383, 0.1171], ["Nb", 0.0018, 0.7369, 0.1277], ["O", 0.2213, 0.387, 0.1351], ["O", 0.6073, 0.5449, 0.3924], ["O", 0.6251, 0.0357, 0.8404], ["Nb", 0.2522, 0.8572, 0.9896], ["O", 0.3464, 0.8451, 0.1129], ["O", 0.1092, 0.843, 0.0651], ["Ga", 0.6725, 0.7402, 0.743], ["Nb", 0.4726, 0.6203, 0.4296], ["O", 0.9849, 0.3825, 0.5056], ["O", 0.7172, 0.6664, 0.2084], ["O", 0.6662, 0.1571, 0.0455], ["O", 0.2315, 0.1457, 0.6761], ["O", 0.3975, 0.1335, 0.8587], ["O", 0.5596, 0.4601, 0.7382]]}, "structure_after_r2scan": {"lattice_angstrom": [[11.842, 0.149, -0.032], [0.149, 11.666, -0.302], [-0.032, -0.302, 11.746]], "sites_fractional": [["O", 0.3138, 0.5621, 0.7957], ["O", 0.0134, 0.3949, 0.2479], ["O", 0.0722, 0.831, 0.479], ["O", 0.7727, 0.2047, 0.4381], ["Ga", 0.7884, 0.0749, 0.1197], ["Ga", 0.6186, 0.7751, 0.2426], ["Ga", 0.7932, 0.5475, 0.5506], ["Ga", 0.8534, 0.8812, 0.6567], ["O", 0.7425, 0.4005, 0.551], ["O", 0.2328, 0.2683, 0.9146], ["O", 0.676, 0.8699, 0.6463], ["Ga", 0.2467, 0.0826, 0.5292], ["Nb", 0.8335, 0.4595, 0.9643], ["O", 0.4466, 0.5399, 0.5536], ["Ga", 0.8638, 0.2924, 0.5379], ["Ga", 0.2516, 0.3078, 0.6333], ["Ga", 0.5283, 0.7801, 0.9708], ["O", 0.875, 0.9961, 0.4288], ["O", 0.4397, 0.209, 0.0807], ["Ga", 0.3371, 0.4502, 0.2108], ["O", 0.8122, 0.3964, 0.3359], ["Ga", 0.231, 0.1249, 0.8313], ["O", 0.8364, 0.9367, 0.0705], ["Ga", 0.758, 0.8148, 0.0207], ["O", 0.2153, 0.7672, 0.2922], ["O", 0.2997, 0.2271, 0.4888], ["Ga", 0.2217, 0.6864, 0.7719], ["O", 0.9196, 0.5453, 0.8714], ["O", 0.4094, 0.4321, 0.9577], ["O", 0.1094, 0.0801, 0.464], ["O", 0.5767, 0.3094, 0.919], ["O", 0.4773, 0.1307, 0.3164], ["O", 0.9534, 0.7646, 0.2732], ["Ga", 0.9779, 0.4685, 0.3844], ["O", 0.2088, 0.4603, 0.5642], ["O", 0.4801, 0.7098, 0.2809], ["O", 0.4235, 0.8859, 0.9221], ["O", 0.8521, 0.7907, 0.5207], ["O", 0.7993, 0.0335, 0.6675], ["Ga", 0.5563, 0.4745, 0.9079], ["Ga", 0.3435, 0.5803, 0.9649], ["Ga", 0.0119, 0.9782, 0.5035], ["O", 0.0628, 0.159, 0.8342], ["Nb", 0.6806, 0.192, 0.8916], ["O", 0.5442, 0.3077, 0.4938], ["O", 0.7939, 0.321, 0.8952], ["O", 0.4294, 0.3412, 0.2739], ["O", 0.0107, 0.3818, 0.9935], ["Ga", 0.2271, 0.5736, 0.4629], ["O", 0.3947, 0.3443, 0.6849], ["Ga", 0.3853, 0.276, 0.9532], ["Ga", 0.4686, 0.0056, 0.8423], ["Nb", 0.4101, 0.8248, 0.6277], ["O", 0.2185, 0.9916, 0.9098], ["O", 0.8237, 0.4532, 0.1302], ["O", 0.3021, 0.7076, 0.5091], ["O", 0.6776, 0.8621, 0.3671], ["O", 0.9184, 0.5452, 0.6409], ["Ga", 0.9403, 0.6483, 0.7649], ["Ga", 0.0912, 0.317, 0.8742], ["O", 0.6847, 0.0699, 0.2469], ["Nb", 0.9289, 0.1096, 0.754], ["O", 0.333, 0.5874, 0.1254], ["Ga", 0.965, 0.7238, 0.4231], ["O", 0.8912, 0.1795, 0.1568], ["O", 0.5179, 0.757, 0.4968], ["O", 0.3377, 0.5442, 0.3502], ["O", 0.6134, 0.8314, 0.0984], ["O", 0.6941, 0.5287, 0.9507], ["Ga", 0.5536, 0.3196, 0.6548], ["O", 0.0898, 0.6338, 0.72], ["O", 0.8478, 0.7727, 0.7651], ["O", 0.4879, 0.632, 0.9495], ["Ga", 0.0625, 0.4733, 0.6309], ["Ga", 0.4209, 0.2583, 0.4039], ["O", 0.2806, 0.8123, 0.7139], ["O", 0.0735, 0.5988, 0.1189], ["Ga", 0.2222, 0.8272, 0.435], ["O", 0.6329, 0.2026, 0.7163], ["O", 0.6898, 0.6537, 0.6], ["O", 0.5016, 0.7371, 0.7202], ["O", 0.8596, 0.5889, 0.408], ["O", 0.6216, 0.0472, 0.5117], ["Ga", 0.6853, 0.7879, 0.5042], ["Ga", 0.8762, 0.3222, 0.2048], ["O", 0.8341, 0.1103, 0.8779], ["Nb", 0.5455, 0.195, 0.1944], ["Ga", 0.6738, 0.3408, 0.4078], ["Ga", 0.4184, 0.5029, 0.6988], ["Ga", 0.3383, 0.7244, 0.2124], ["O", 0.2406, 0.7155, 0.9313], ["O", 0.9943, 0.9696, 0.667], ["O", 0.6408, 0.3071, 0.2506], ["Nb", 0.7287, 0.0417, 0.4], ["Ga", 0.7554, 0.5358, 0.2747], ["O", 0.906, 0.2371, 0.6727], ["O", 0.1206, 0.3674, 0.7297], ["Ga", 0.6393, 0.0365, 0.67], ["O", 0.075, 0.5917, 0.4248], ["O", 0.6654, 0.7803, 0.8922], ["O", 0.8823, 0.7159, 0.0329], ["O", 0.3118, 0.9367, 0.5081], ["O", 0.466, 0.969, 0.6822], ["Ga", 0.0901, 0.4392, 0.1203], ["Nb", 0.0054, 0.7411, 0.1283], ["O", 0.2279, 0.3793, 0.1345], ["O", 0.6159, 0.5297, 0.3794], ["O", 0.6205, 0.0364, 0.8382], ["Nb", 0.2503, 0.8689, 0.9981], ["O", 0.35, 0.846, 0.1171], ["O", 0.1093, 0.8509, 0.072], ["Ga", 0.6646, 0.7438, 0.7388], ["Nb", 0.4818, 0.6096, 0.4228], ["O", 0.9909, 0.3744, 0.505], ["O", 0.7182, 0.6609, 0.2065], ["O", 0.663, 0.1481, 0.0479], ["O", 0.2341, 0.1512, 0.6759], ["O", 0.3923, 0.1399, 0.856], ["O", 0.5643, 0.4635, 0.7456]]}, "run_times": ["r²SCAN and HSE06 on the channel in our DFT code, 2 runs (3 to 12 atoms): 8 to 30 s each on 16 vCPUs (AMD EPYC, Intel Xeon).", "melt, quench and vibrations of the glass with PET-MAD, 6 runs (119 atoms): 2,538 to 2,994 s each on 4 vCPUs (AMD EPYC).", "r²SCAN relaxation of the glass in our DFT code, 6 runs (119 atoms): 226 to 784 s each on 16 vCPUs (AMD EPYC).", "levels of the glass in our DFT code, once with HSE06 and twice with dielectric-dependent PBE0, 6 runs (119 atoms): 378 to 863 s each on 16 vCPUs (AMD EPYC, Intel Xeon).", "melt and quench of the film with PET-MAD, 16 runs (147 atoms): 2,465 to 3,676 s each on 4 vCPUs (AMD EPYC).", "relaxation of the sheet on the film with PET-MAD and D3, 16 runs (183 atoms): 520 to 2,591 s each on 4 vCPUs (AMD EPYC).", "r²SCAN+rVV10 relaxation of the stack in our DFT code, 16 runs (183 atoms): 68 to 281 s each on 16 vCPUs (AMD EPYC, Intel Xeon)."]}